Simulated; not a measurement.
{"property": "binding energies and charge levels of a defect pair", "host": "zinc-blende GaAs", "formula": "GaAs", "space_group": "F-43m", "defect": "As on a site of Ga next to Si on a site of Ga", "symbol": "As_Ga–Si_Ga", "method": "The defects' values and the gaps are calculated by DFT, and not measured. The main ones are the hybrid HSE06's, with r²SCAN's beside them where those were obtained. The program is the DFT code, a plane-wave PAW code, at 420 eV, with one mean-value k-point in each supercell. In every functional the cell is held at r²SCAN's lattice, and the host's sites and the distances between them are r²SCAN's. At each charge r²SCAN relaxed many starts in the small cell (sites, bonds made or broken, spins and random moves), and the best of those in the main cell. HSE06 then relaxed the best few at the charges that might be stable, with further starts where a carrier might settle on one atom. In the main cell the lowest states' energies add r²SCAN's change from that k-point to a 2×2×2 mesh. Charged cells have Kumagai and Oba's correction (Phys. Rev. B 89, 195205), by our own code, with the static permittivity. Band edges are the perfect crystal's in the same functional, a hybrid's from a coarse mesh plus r²SCAN's change to a fine one, and they aren't shifted to the measured gap. As a check of the size, r²SCAN's lowest structures were relaxed again in the large cell. There is no spin–orbit coupling, dispersion term or vibrational energy. Each run's spin is collinear and fixed. Open shells with no net spin were tried only on dangling bonds in a covalent crystal, or where some moments had turned over by themselves. Holes on separate anions were mostly tried only with parallel spins, so their net spin is undecided.", "known_error": "Against 60 measured levels of pairs, most of them in Si and none a deep one in an oxide, this method's HSE06 missed by 0.09 eV on average and by at most 0.42, so close levels or spins may be in the wrong order, and 14 of the 60 came out metastable or at or beyond a band's edge. Against 18 measured binding energies HSE06 missed by 0.21 eV on average and by at most 0.74, nearly always binding too strongly. Other functionals' values weren't checked against measurements. Levels in wide-gap oxides and nitrides are probably less sure, since they move with the share of exact exchange. The large cell moved about 95% of r²SCAN's levels and bindings by 0.09 eV or less, though it tends to move a layered host's further. Searching 61 defects again, with three times the random moves, found a lower state in HSE06 for 5 of them, by 0.2 to 0.5 eV, and at 7 of 183 stable charges.", "definitions": "The two parts are nearest neighbours of their kinds of site, and an interstitial lies beside its partner or on an atom beside it. A binding energy is the separate parts' energy less the pair's, so it's positive where they attract. At a fixed charge the parts share it in the cheapest way that their counted states allow, which may leave a hole (h⁺) or an electron (e⁻) to the crystal. At a given Fermi level each has its own stable charge, and electrons come and go at that level. A neutral defect is the lowest of its neutral state and its charged ones with their carriers given to the crystal, at the band's edge or self-trapped. Each charge has the lowest sites, shape and spin that were found for it, so a level may join states on unlike sites. Levels are thermodynamic. Stable charges, structures and unlabelled values are HSE06's. A level at or just beyond an edge is of a localised state, and may lie inside the real gap, above all where HSE06's is too narrow. Another functional's values are for the same charges, from its own valence band, and may lie outside its own gap. They're left out where no such state was obtained in it, or its lowest isn't counted. A state isn't counted if a carrier has over 30% of its weight spread on the far half of the atoms, so shallow, hydrogen-like levels are missing, and such a donor or acceptor shows as charged across the gap. Nor is one in which the host breaks down at an extreme charge, by joining its anions with more holes than the parts bring or by further atoms leaving their sites, though most that have a milder charge's shape do count, as do most pairs with v_O at +2. Such states weren't searched in full. A state's energy is its cell's less the perfect cell's, with its electrons exchanged at the valence band's top and no reservoir for its atoms. Its nearest atoms are in Å from its middle. An atom's moment is the spin in its share of the cell, which can be a neighbour's dangling bond's. A small v is a vacancy.", "notes_with_values_in_HSE06_unless_they_name_another_method": ["Some of these results are doubtful; see the notes after them."], "band_gap_eV": {"HSE06": 1.35, "r2SCAN": 0.96}, "binding_energies": {"at_fixed_charge": [{"reaction": "As_Ga(+2) + Si_Ga(+1) → As_Ga–Si_Ga(+3)", "binding_eV": {"HSE06": -0.56, "r2SCAN": -0.53, "r2SCAN_in_the_large_cell": -0.53}}, {"reaction": "As_Ga(+1) + Si_Ga(+1) → As_Ga–Si_Ga(+2)", "binding_eV": {"HSE06": -0.23, "r2SCAN": -0.22, "r2SCAN_in_the_large_cell": -0.22}}, {"reaction": "As_Ga(0) + Si_Ga(+1) → As_Ga–Si_Ga(+1)", "binding_eV": {"HSE06": 0.12, "r2SCAN": 0.09, "r2SCAN_in_the_large_cell": 0.1}}], "by_fermi_level_in_HSE06": [{"fermi_level": "the valence band's top", "reaction": "As_Ga(+2) + Si_Ga(+1) → As_Ga–Si_Ga(+3)", "binding_eV": {"HSE06": -0.56}}, {"fermi_level": "mid-gap", "reaction": "As_Ga(+1) + Si_Ga(+1) + e⁻ → As_Ga–Si_Ga(+1)", "binding_eV": {"HSE06": -0.06}}, {"fermi_level": "the conduction band's bottom", "reaction": "As_Ga(0) + Si_Ga(+1) → As_Ga–Si_Ga(+1)", "binding_eV": {"HSE06": 0.12}}], "between_neutral_defects_in_HSE06": {"binding_eV": {"HSE06": 0.12}, "with_their_carriers_in_the_crystal": ["As_Ga–Si_Ga(+1)", "Si_Ga(+1)"]}, "further_apart_in_r2SCAN": {"charge": 3, "about": "Some pairings beyond nearest neighbours, on the nearest pair's kinds of site, each relaxed once at its spin, with no search. A negative energy means that it's bound more strongly.", "pairings": [{"sites_apart_Å": 5.67, "energy_above_the_nearest_pair_eV": {"r2SCAN": -0.17}}]}}, "stable_charges_in_HSE06": [3, 2, 1], "charge_transition_levels": [{"transition": "(+3/+2)", "above_valence_band_eV": {"HSE06": 0.16, "r2SCAN": -0.11, "r2SCAN_in_the_large_cell": -0.09}, "below_conduction_band_in_HSE06_eV": 1.19}, {"transition": "(+2/+1)", "above_valence_band_eV": {"HSE06": 0.51, "r2SCAN": 0.28, "r2SCAN_in_the_large_cell": 0.29}, "below_conduction_band_in_HSE06_eV": 0.84}], "levels_at_or_just_beyond_an_edge_in_HSE06": [{"transition": "(+1/-1)", "above_valence_band_eV": {"HSE06": 1.35, "r2SCAN": 1.15, "r2SCAN_in_the_large_cell": 1.15}, "below_conduction_band_in_HSE06_eV": 0.0}], "parts_alone": {"As_Ga": {"stable_charges_in_HSE06": [2, 1, 0], "charge_transition_levels": [{"transition": "(+2/+1)", "above_valence_band_eV": {"HSE06": 0.49, "r2SCAN": 0.2, "r2SCAN_in_the_large_cell": 0.22}, "below_conduction_band_in_HSE06_eV": 0.86}, {"transition": "(+1/0)", "above_valence_band_eV": {"HSE06": 0.85, "r2SCAN": 0.6, "r2SCAN_in_the_large_cell": 0.61}, "below_conduction_band_in_HSE06_eV": 0.49}]}, "Si_Ga": {"stable_charges_in_HSE06": [1], "charge_transition_levels": []}}, "states": [{"method": "HSE06, with r²SCAN's change to the finer mesh in its energy", "charge": 3, "stable_for_fermi_levels_eV": [0.0, 0.16], "net_spin_μB": 0, "structure": "One As lies on a 4-fold site of Ga, with 4 As at 2.47 to 2.50 Å. One Si lies on a 4-fold site of Ga, with 4 As at 2.38 to 2.44 Å. Those two atoms are 4.01 Å apart.", "energy_eV": {"HSE06": 2075.454}, "of_which_Kumagai_Oba_correction_eV": 0.786, "nearest_atoms": ["As -1.42 -0.01 1.42", "Si 1.42 0.01 -1.42", "As 2.81 1.35 -0.03", "As 0.03 1.35 -2.81", "As 2.77 -1.42 -2.77", "As 0.04 -1.45 -0.03", "As 0.00 1.39 2.87", "As -2.87 1.40 0.00", "As -2.83 -1.46 2.84"]}, {"method": "HSE06, with r²SCAN's change to the finer mesh in its energy", "charge": 2, "stable_for_fermi_levels_eV": [0.16, 0.51], "net_spin_μB": 1, "structure": "One As lies on a 4-fold site of Ga, with 4 As at 2.50 to 2.64 Å. One Si lies on a 4-fold site of Ga, with 4 As at 2.37 to 2.39 Å. Those two atoms are 4.09 Å apart. Its largest moments, in μB, are 0.26 on As, 0.16 on As and 0.11 on As.", "energy_eV": {"HSE06": 2075.612}, "of_which_Kumagai_Oba_correction_eV": 0.355, "nearest_atoms": ["As -1.44 0.00 1.45", "Si 1.44 0.00 -1.45", "As 0.11 -1.45 -0.12", "As 2.81 -1.39 -2.81", "As 0.03 1.38 -2.79", "As 2.79 1.37 -0.03", "As -2.90 1.45 0.03", "As -0.03 1.46 2.90", "As -2.93 -1.42 2.92"]}, {"method": "HSE06, with r²SCAN's change to the finer mesh in its energy", "charge": 1, "stable_for_fermi_levels_eV": [0.51, 1.35], "net_spin_μB": 0, "structure": "One As lies on a 4-fold site of Ga, with 4 As at 2.52 to 2.73 Å. One Si lies on a 4-fold site of Ga, with 4 As at 2.31 to 2.40 Å. Those two atoms are 4.18 Å apart.", "energy_eV": {"HSE06": 2076.12}, "of_which_Kumagai_Oba_correction_eV": 0.092, "nearest_atoms": ["As 1.49 -0.01 -1.47", "Si -1.49 0.01 1.47", "As -0.21 -1.39 0.16", "As -2.86 -1.34 2.84", "As -2.79 1.41 0.03", "As -0.04 1.41 2.76", "As 0.07 1.49 -2.90", "As 2.91 1.54 -0.07", "As 2.99 -1.36 -3.03"], "next_state_found": {"method": "HSE06, with r²SCAN's change to the finer mesh in its energy", "higher_by_eV": {"HSE06": 0.09}, "net_spin_μB": 0, "structure": "One As lies between the sites, with 3 As at 2.45 Å and 3 Ga at 3.09 Å. One Si lies on a 4-fold site of Ga, with 4 As at 2.35 to 2.40 Å. A 4-fold site of Ga is empty, 1.37 Å from the As and 3.99 Å from the Si. Those two atoms are 5.18 Å apart."}}, {"method": "HSE06, with r²SCAN's change to the finer mesh in its energy", "charge": 0, "stable_for_fermi_levels_eV": null, "net_spin_μB": 1, "structure": "One As lies between the sites, with 3 As at 2.50 Å and 1 Ga at 3.22 Å. One Si lies on a 4-fold site of Ga, with 4 As at 2.35 to 2.41 Å. A 4-fold site of Ga is empty, 1.09 Å from the As and 3.99 Å from the Si. Those two atoms are 4.94 Å apart. Its largest moments, in μB, are 0.33 on As, 0.11 on As, 0.11 on As and 0.11 on As.", "energy_eV": {"HSE06": 2077.561}, "of_which_Kumagai_Oba_correction_eV": 0}, {"method": "HSE06, with r²SCAN's change to the finer mesh in its energy", "charge": -1, "stable_for_fermi_levels_eV": null, "net_spin_μB": 0, "structure": "One As lies between the sites, with 1 Si at 2.33 Å, 2 Ga at 2.43 Å and 1 As at 2.99 Å. One As lies 0.69 Å from a 4-fold site of Ga, with 1 Si at 2.44 Å and 4 As at 2.48 to 3.16 Å. One Si lies between the sites, with 4 As at 2.33 to 2.44 Å. A 4-fold site of As is empty, 1.12 Å from the As, 2.11 Å from the As and 2.15 Å from the Si. A 4-fold site of Ga is empty, 2.14 Å from the As, 3.35 Å from the As and 1.01 Å from the Si. The two empty sites are 2.45 Å apart.", "energy_eV": {"HSE06": 2078.813}, "of_which_Kumagai_Oba_correction_eV": 0.081}], "search": {"charges_tried": [-3, -2, -1, 0, 1, 2, 3, 4, 5], "r2SCAN_relaxations_in_the_small_cell": 436, "r2SCAN_relaxations_in_the_main_cell": 41, "HSE06_relaxations": 13}, "host_crystal": {"lattice": "relaxed in r²SCAN", "primitive_cell_Å": ["2.8335 -2.8335 0.0000", "-2.8335 0.0000 -2.8333", "2.8335 2.8335 0.0000"], "atoms_Å": ["Ga 0.0000 0.0000 0.0000", "As 1.4167 -1.4167 -1.4167"], "static_permittivity_in_r2SCAN_xx_yy_zz": [13.6, 13.6, 13.6], "supercells": {"small": {"atoms": 64, "nearest_image_Å": 11.3}, "main": {"atoms": 216, "nearest_image_Å": 17.0, "matrix": [[3, 6, 3], [3, 0, 3], [3, 0, -3]], "k_point": [0.23, -0.23, -0.25]}, "large": {"atoms": 440, "nearest_image_Å": 23.7}}}, "notes_on_the_results": {"notes_with_values_in_HSE06_unless_they_name_another_method": ["As_Ga–Si_Ga(-1) has more of the host's atoms off their sites than at +3, so its further carriers may be held by the rearranged host as much as by the defect."]}, "run_times": ["search of many r²SCAN relaxations, four at a time, in the small cell, 13 runs (64 atoms): 921 to 2,331 s each on 16 vCPUs (AMD EPYC, Intel Xeon).", "r²SCAN relaxation, in the main cell: 72 s on 32 vCPUs (AMD EPYC).", "r²SCAN relaxation, in the main cell, 42 runs: 7 to 41 s each on one H100.", "HSE06 band edges, in the primitive cell (2 atoms): 15 s on 32 vCPUs (AMD EPYC).", "r²SCAN band edges, in the primitive cell, 2 runs (2 atoms): 6 to 25 s each on 32 vCPUs (AMD EPYC).", "HSE06 relaxation, in the main cell, 14 runs: 16 to 62 s each on one H100.", "r²SCAN single point, in the main cell on 2×2×2 k-points: 273 s on 32 vCPUs (AMD EPYC).", "r²SCAN single point, in the main cell on 2×2×2 k-points, 21 runs: 11 to 22 s each on one H100.", "r²SCAN single point, in the main cell, 8 runs: 5 to 8 s each on one H100.", "r²SCAN relaxation, in the large cell, 5 runs: 14 to 38 s each on one H100."]}